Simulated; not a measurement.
{"formula": "C15H13ClN4O4", "space_group": "P-1", "property": "Bader charges", "method": {"name": "r²SCAN+rVV10, with Bader's analysis of the density", "program": "our DFT code", "known_error": "In our tests on over 100 crystals, our DFT code's and VASP's mean charges of an element differed by 0.01 e in the median, and by about 0.3 e at most, in perchlorates, where our DFT code's match a calculation with all the electrons."}, "notes": ["Sites are numbered by element in the order of the structure's list, and are given only where an element's atoms differ by 0.05 e or more.", "A Bader charge is not an oxidation state: in a salt it's usually smaller, and in an alloy it also counts how the atoms share the space.", "Our own script averages the atoms' charges, and gives any maximum of the density on a bond between two like atoms of a non-metal or metalloid to those atoms.", "The remaining notes are on the crystal's structure and ground state.", "In a crystal of molecules, the gap in r²SCAN+rVV10 was typically 35 to 45% narrower than by G₀W₀ in our tests."], "structure": {"cell": {"a": 8.569, "b": 9.212, "c": 10.414, "alpha": 70.7, "beta": 71.98, "gamma": 85.5}, "sites": [["C", "2i", 0.004, 0.4677, 0.1778], ["C", "2i", 0.0488, 0.6209, 0.1422], ["C", "2i", 0.0622, 0.3565, 0.2781], ["C", "2i", 0.1501, 0.6556, 0.2109], ["C", "2i", 0.1615, 0.4032, 0.3416], ["C", "2i", 0.2074, 0.8127, 0.1763], ["C", "2i", 0.253, 0.7945, 0.4088], ["C", "2i", 0.2939, 0.0544, 0.0512], ["C", "2i", 0.3227, 0.0162, 0.1836], ["C", "2i", 0.3403, 0.198, 0.9487], ["C", "2i", 0.4002, 0.1172, 0.2196], ["C", "2i", 0.4084, 0.6497, 0.5714], ["C", "2i", 0.4202, 0.2984, 0.9834], ["C", "2i", 0.4183, 0.7281, 0.4236], ["C", "2i", 0.4507, 0.2585, 0.1155], ["H", "2i", 0.0039, 0.7108, 0.0657], ["H", "2i", 0.0319, 0.2357, 0.3073], ["H", "2i", 0.0776, 0.5647, 0.8701], ["H", "2i", 0.1585, 0.7045, 0.4551], ["H", "2i", 0.2084, 0.3195, 0.4213], ["H", "2i", 0.195, 0.9113, 0.9668], ["H", "2i", 0.2162, 0.8831, 0.4594], ["H", "2i", 0.3155, 0.2292, 0.8474], ["H", "2i", 0.4228, 0.0874, 0.3218], ["H", "2i", 0.4594, 0.4103, 0.9048], ["H", "2i", 0.4544, 0.6448, 0.3661], ["H", "2i", 0.5149, 0.3391, 0.1384], ["H", "2i", 0.5133, 0.8188, 0.3802], ["O", "2i", 0.0531, 0.0178, 0.6206], ["O", "2i", 0.1404, 0.8812, 0.8219], ["O", "2i", 0.1787, 0.152, 0.7232], ["O", "2i", 0.3365, 0.9925, 0.5957], ["N", "2i", 0.2054, 0.5492, 0.3095], ["N", "2i", 0.2211, 0.9253, 0.052], ["N", "2i", 0.2651, 0.8664, 0.2588], ["N", "2i", 0.3996, 0.5838, 0.689], ["Cl", "2i", 0.1776, 0.0117, 0.6892]], "relaxed_in": "r²SCAN+rVV10", "starting_structure": "a measured one from the Crystallography Open Database"}, "values": {"mean_charges_e": {"C": 0.29, "H": 0.14, "O": -1.05, "N": -1.31, "Cl": 3.29}, "charges_of_unlike_sites_e": {"C1": -0.01, "C2": -0.01, "C3": -0.03, "C4": 0.6, "C5": 0.57, "C6": 1.09, "C7": 0.37, "C8": 0.4, "C9": 0.38, "C10": 0.0, "C11": 0.0, "C12": 0.96, "C13": -0.03, "C14": 0.09, "C15": -0.02, "H1": 0.09, "H2": 0.12, "H3": 0.1, "H4": 0.1, "H5": 0.08, "H6": 0.54, "H7": 0.11, "H8": 0.11, "H9": 0.12, "H10": 0.09, "H11": 0.12, "H12": 0.09, "H13": 0.12, "N1": -1.27, "N2": -1.34, "N3": -1.32, "N4": -1.31}, "mean_basin_volumes_Å3": {"C": 10.1, "H": 5.6, "O": 16.9, "N": 15.7, "Cl": 5.5}}, "ground_state": {"method": "r²SCAN+rVV10", "program": "our DFT code", "energy_above_hull_meV_per_atom": 461, "magnetic_order": "none"}, "notes_on_the_results": {"notes": ["The basins leave out 2% of the cell, where the density is under 0.001 electrons per bohr³.", "The remaining notes are on the crystal's structure and ground state.", "Its volume ends 7% smaller than in the measured structure from which it began. The calculation leaves out thermal and zero-point expansion."]}, "run_times": {"this_property": ["Our DFT code, r²SCAN+rVV10 single point with Bader charges (74 atoms, 60 k-points): 74 s on 16 vCPUs (Intel Xeon)."]}}